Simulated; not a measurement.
{"formula": "K2RuF5", "space_group": "C2/m", "property": "refractive index and optical absorption", "method": {"name": "r²SCAN by independent particles, moved to HSE06's gap, without excitons, local fields, phonons or spin–orbit coupling", "program": "dft", "known_error": "We have no test on magnets, and in our tests on 54 other crystals with direct gaps over 1.2 eV, it missed the refractive index measured below the gap by 3% on average."}, "notes": ["The onsets share the error of HSE06's gap. In our one test on a magnet of a 4d or 5d metal HSE06's gap was about 2 eV wider than the measured one, and in 44 magnetic insulators of 3d metals it missed by 0.7 eV on average.", "Coordinates of k are in the reciprocal axes of the conventional cell.", "The remaining notes are on the crystal's structure and ground state.", "r²SCAN can choose the wrong magnetic order, or give one to a crystal that really has none."], "caution": "Some of these results are doubtful; see the notes after them.", "structure": {"cell": {"a": 13.068, "b": 5.816, "c": 7.343, "beta": 117.96}, "sites": [["K", "4i", 0.0317, 0, 0.7532], ["K", "4i", 0.3285, 0, 0.7193], ["Ru", "4i", 0.3125, 0, 0.2219], ["F", "4e", 0.25, 0.25, 0], ["F", "4i", 0.158, 0, 0.2116], ["F", "4i", 0.4498, 0, 0.1758], ["F", "8j", 0.133, 0.2547, 0.5674]], "relaxed_in": "r²SCAN", "starting_structure": "a guess, made by putting other elements into another crystal's structure, and relaxing or resizing it with learned potentials"}, "values": {"refractive_index_at_long_wavelengths": 1.55, "electronic_permittivity": 2.39, "refractive_index_at_589_nm": 1.57, "refractive_index_at_589_nm_by_polarisation": {"at 50° from a": 1.55, "at 22° from c": 1.57, "along b": 1.57}, "birefringence_at_long_wavelengths": 0.019, "birefringence_at_589_nm": 0.019, "abbe_number": null, "onset_of_direct_absorption_at_1_per_μm_eV": 3.21, "onset_above_band_gap_eV": 0.48, "onset_of_direct_absorption_at_10_per_μm_eV": 3.25, "direct_absorption_at_589_nm_per_μm": 0, "efficiency_of_an_ideal_solar_cell_0.5_μm_thick_by_direct_absorption_percent": 2.2}, "ground_state": {"method": "r²SCAN", "program": "dft", "energy_above_hull_meV_per_atom": 48, "magnetic_order": "antiferromagnetic"}, "notes_on_the_results": {"notes": ["Every transition is moved up by 1.87 eV, which makes the least direct gap 2.73 eV, as in HSE06. That is also its band gap.", "The transition across r²SCAN's least direct gap, at the zone-boundary point k = (1, 0, 0), is forbidden or nearly so: its Kane energy 2|p|²/m is under 0.01 eV. No transition at that point up to 3.0 eV higher has a mean Kane energy of 1 eV.", "Direct absorption that is under 1 per μm, but can still matter in a thick piece, begins at the least direct gap of 2.73 eV.", "Some polarisation reaches 1 per μm at 2.78 eV, but from 2.84 to 3.20 eV none does, and only at 4.10 eV do they all. The first polarisation lies at 48° from c and the last at 3° from a, 73° apart. In between, the strongest absorption falls back to 0.00 per μm, at 3.07 eV.", "Up to 10 eV, the mean ε₂, smoothed by 0.1 eV, has peaks of 0.54 at 3.3 eV, 0.31 at 4.1 eV, 1.0 at 7.2 eV and 3.9 at 9.4 eV.", "The mean index rises by 0.0223 from 656 to 486 nm, for an Abbe number of 25.4, which doesn't count, since the crystal absorbs at or near those wavelengths.", "Sunlight (AM1.5G) offers 3.7 mA/cm² above the band gap of 2.73 eV, of which a film 500 nm thick on a mirror, with no reflection at its front, absorbs 1.0. With only the radiative loss of a perfect absorber with that gap, a film's efficiency would be 2.2%. That is as uncertain as the absorption near the edge.", "The shift exceeds the gap that it corrects, so the strength of the absorption near the edge is uncertain. Where that absorption is strong, the index is uncertain too, even at long wavelengths. In a magnet one shift for all transitions is crude, and those within an ion's own shell, which colour many such crystals, are missing.", "A weaker band lies below the main absorption, and the onset at 1 per μm may be either's.", "The remaining notes are on the crystal's structure and ground state.", "Without a U, the gap in r²SCAN of a compound with moments on an open d shell can be several times too narrow.", "The ground state leaves out spin–orbit coupling, which is strong on Ru, and can change or remove the moments, and with them the order and any gap."]}, "run_times": {"this_property": ["HSE06 single point with band energies (16 atoms, 36 k-points, bands at 3 k-points, spin-polarised): 99 s on 16 vCPUs (Intel Xeon).", "r²SCAN single point with independent-particle optics (16 atoms, 180 k-points, 90-point k-mesh for the optics, 131 bands, k·p interpolation between the k-points, spin-polarised): 82 s on 16 vCPUs (Intel Xeon).", "r²SCAN single point with independent-particle optics (16 atoms, 180 k-points, 1 k-point for the optics, 32 empty bands, spin-polarised): 79 s on 16 vCPUs (Intel Xeon).", "Together these used 69 vCPU-minutes."]}}